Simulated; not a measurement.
{"formula": "Ca2HfO4", "space_group": "Pbam", "property": "point defect", "of": {"defect": "interstitial Hf"}, "method": {"name": "DD-RSH-CAM supercell at one k-point, with the atoms held where r²SCAN left them after a search in PBEsol, and corrected for its size", "program": "VASP 6.6.1, with our DFT code for the band gap and the permittivities, and pydefect 0.10.1 for the correction", "known_error": "This sort of defect wasn't checked systematically, but donors' levels deeper than 0.1 eV were 0.4 eV from measured ones on average, and anion vacancies' 0.2 eV."}, "notes": ["Charges from +4 to 0 were calculated, in a supercell of 84 atoms whose images lie 11.3 Å apart. There, at one mean-value k-point, away from Γ, VASP relaxed twelve defect structures with PBEsol, and then, with r²SCAN, the best at each charge that the defect held. A relaxation stops, often at its first step in the second functional, once it is predicted to gain under 4 meV more in the first or 8 meV in the second, and that gain is counted. One that runs out of steps may have up to 50 meV left. The size correction (after Kumagai and Oba) uses a static permittivity of 12 to 23 by axis.", "Each charge's spin was chosen at a k-point that splits degenerate levels, and in PBEsol unless another came close there, so a higher one may be the true one. Only its likeliest places were calculated, so a lower one may have been missed. Only the nearest neighbours are listed, so longer bonds may be left out.", "The remaining notes are on the crystal's structure and ground state.", "The gap in r²SCAN is typically 20 to 30% too narrow, by our tests."], "caution": "Some of these results are doubtful; see the notes after them.", "values": {"host_band_gap_eV": 6.99, "stable_charges": [4, 2, 1, 0], "further_charges_may_be_stable": true, "transition_levels": [{"charges": "+4/+2", "above_valence_band_eV": 4.28, "below_conduction_band_eV": 2.71}, {"charges": "+2/+1", "above_valence_band_eV": 5.19, "below_conduction_band_eV": 1.8}, {"charges": "+1/0", "above_valence_band_eV": 6.22, "below_conduction_band_eV": 0.78}]}, "structure": {"cell": {"a": 5.709, "b": 9.847, "c": 3.263}, "sites": [["Ca", "4g", 0.0668, 0.3195, 0], ["Hf", "2b", 0, 0, 0.5], ["O", "4g", 0.2278, 0.0444, 0], ["O", "4h", 0.1378, 0.8065, 0.5]], "relaxed_in": "r²SCAN", "starting_structure": "a calculated one from the Materials Project"}, "ground_state": {"method": "r²SCAN", "program": "our DFT code", "energy_above_hull_meV_per_atom": 3, "magnetic_order": "none"}, "notes_on_the_results": {"notes": ["VASP then ran DD-RSH-CAM on five of the defect's structures and on the perfect cell, with the atoms held. Those are the states that were stable in r²SCAN or might become so, with any other spin that lay lowest in PBEsol but that neither of the two could hold, and the hybrid hasn't tested any other charge. The valence-band top is the perfect cell's highest level, moved by r²SCAN's step from its k-point to the true top, and the gap of 7.0 eV is DD-RSH-CAM's by our DFT code. These values leave out spin–orbit coupling, which hardly changes the ground state's gap. DD-RSH-CAM's share of exact exchange falls from 100% at short range to 27% at long range, which is the inverse of the crystal's electronic permittivity, and is half way between at 0.3 Å. Where a band edge is made of d levels whose shell isn't full, DD-RSH-CAM's gap can be far too wide: by 1 to 3 eV in the monoxides from MnO to NiO (Liu et al., 2020, J. Phys.: Condens. Matter 32, 015502). In our tests it is 0.7 eV too wide in TiO₂, whose shell is empty, and in LiCoO₂, whose cobalt has no moment, it is 6.5 eV where HSE06 gives 4.2.", "As the Fermi level rises through the gap, the defect's charge goes from +4 to +2, then +1, then 0. (+4/+2) lies 4.28 eV above the valence-band top and 2.71 eV below the conduction-band bottom. It takes more than one electron at once, but there the charge +3 lies 0.03 eV higher, so near that a negative U isn't shown. (+2/+1) lies 5.19 eV above the valence-band top and 1.80 eV below the conduction-band bottom. (+1/0) lies 6.22 eV above the valence-band top and 0.78 eV below the conduction-band bottom. No negative state was found to be stable in the gap.", "Counting from the valence-band top, the study from r²SCAN's energies, in HSE06's gap of 5.5 eV, has (+4/+2) at 3.24 eV; (+2/+1) at 4.15 eV; (+1/0) at 5.09 eV. That puts (+4/+2) 2.23 eV, (+2/+1) 1.31 eV and (+1/0) 0.38 eV below HSE06's conduction-band bottom.", "At a charge of +4, it has 6 O at 2.04 to 2.30 Å. At a charge of +2, it has 4 O at 1.98 to 2.25 Å, and one Hf atom has moved 1.3 Å away from it. At a charge of +1, with one unpaired electron and 55% of the atoms' spin on one Hf, it has 5 O at 2.00 to 2.37 Å, and one Hf atom has moved 1.2 Å away from it. At a charge of 0, it has 4 O at 2.00 to 2.32 Å, and one Hf atom has moved 1.2 Å away from it.", "At a charge of +2, DD-RSH-CAM leaves a force of 0.9 eV/Å, net of any in the perfect cell, on an atom, so that state might gain up to some tenths of an eV by relaxing.", "Where Hf has a partly filled d or f shell, its levels are less sure, since its structures and spins come from semilocal functionals, and a hybrid too can misplace such a shell. No run was made at a negative charge, since the search stops where PBEsol shows no level of the defect's own for more electrons, so such a state isn't ruled out.", "The remaining notes are on the crystal's structure and ground state.", "Learned potentials relaxed some other structures of this formula and put them higher, and DFT didn't calculate them, so one may still be lower."]}, "run_times": {"this_property": ["Our DFT code, r²SCAN DFPT permittivity and Born charges with their ground state (14 atoms, 60 k-points, further k-points of its own for the field's response): 16 s on 16 vCPUs (AMD EPYC).", "Our DFT code, RPA@r²SCAN dielectric matrix at one q-point with its ground state (14 atoms, 4 k-points, 765 empty bands, 150 eV screening cutoff): 14 s on 16 vCPUs (Intel Xeon).", "Our DFT code, DD-RSH-CAM single point (14 atoms, 30 k-points): 35 s on 16 vCPUs (AMD EPYC).", "Our DFT code, DD-RSH-CAM's screened stand-in single point with band energies (14 atoms, 30 k-points, bands at 2 k-points): 51 s on 16 vCPUs (AMD EPYC).", "Our DFT code, r²SCAN single point (14 atoms, 60 k-points): 6 s on 4 vCPUs (AMD EPYC).", "Our DFT code, HSE06 single point with band energies (14 atoms, 30 k-points, bands at 2 k-points): 39 s on 16 vCPUs (AMD EPYC).", "Our DFT code, r²SCAN single point with band energies (14 atoms, 135 k-points, bands at 4 k-points): 11 s on 4 vCPUs (AMD EPYC).", "Our DFT code, r²SCAN DFPT Γ-point phonons, permittivity and Born charges with their ground state (14 atoms, 60 k-points, further k-points of its own for the field's response): 1.9 min on 4 vCPUs (Intel Xeon 6975P-C).", "pydefect, finite-size charge corrections, 18 runs: 2 to 4 s each on 4 vCPUs, summing to 44 s.", "Its runs, timed or not, include those on the perfect crystal, and the semilocal search for the defect's structures."]}}